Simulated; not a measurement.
{"material": "amorphous SiO₂/largely crystalline HfO₂ with an oxide layer of 50% Al and 50% Dy, at 3.6×10¹⁴ cations/cm²", "family": "thinner and thicker dipole layers between amorphous silica and largely crystalline hafnia", "design": {"dopant": "Al", "codopant": "Dy", "share": 50, "cations": 4}, "added_cations_1e14_per_cm2": {"Al": 1.81, "Dy": 1.81}, "method": "Learned potentials made this structure. NEP89 quenched the two films, and PET-MAD relaxed them, and then, with every mass set to 25 u, melted the middle of the stack at 5000 K, held it at 3200 K for 4.5 ps, cooled it to 1400 K in 9 ps and then to 100 K, and relaxed it. r²SCAN in our DFT code at 500 eV (PAW, Γ point, dipole correction) then relaxed it for up to 12 steps, towards 0.12 eV/Å. Atoms tagged 0 stayed where the potentials put them, and those tagged 2 moved as one body. The undoped stacks' and crystalline oxides' values were calculated beforehand in our DFT code, with the same PAW files. A threshold shift is the vacuum step of a blank, which is the same stack with a layer of HfO₂, less this stack's. The learned potential is poor for open 4f shells, so it melted Y in place of Dy, and only the DFT relaxation tells the two apart. There Dy is trivalent, with its 4f electrons held in the core, so their levels are left out of the gap. The blank's layer has as many cations as this one. What HSE06 adds to the blank is taken from a blank with eight. No cell was tested for whether bonds still join the silica to the hafnia.", "check_against_measurements": "At this dose the method failed its check. With La, Al and Y, mean shifts from the blank were 0.165 V off, where predicting no shift gives 0.166, though the three came out in the measured order. From the stack with no layer, which wasn't the check's zero, they were 0.05 V off. The measured values were interpolated or scaled from other doses, and the other elements and quantities are unchecked at this one. Measured with Al alone, in other stacks: +40 mV for each 10¹⁴/cm² (Suarez-Segovia et al., IEEE Electron Device Letters), and +0.12 V for 0.56 nm of its oxide (Zheng et al., IEEE Transactions on Electron Devices, 2022). Measured with Dy alone, in other stacks: about −0.25 V from a 1 nm cap, of which an unknown share reached the interface (Van Elshocht et al., Journal of Vacuum Science and Technology B 27, 209, 2009).", "limits": "There is no silicon channel, gate metal or fixed charge, and the layer was put at the interface by hand. The potentials have no explicit long-range electrostatics. PET-MAD's energies favour large dipoles more than r²SCAN's do, so it probably exaggerates differences between layers. The slab's free faces can set its gap. The melt's height is fixed by an assumed volume for each oxide, which the added thickness mostly repeats.", "note": "This is one small glass. Its step scatters from glass to glass by 0.6 to 1.2 V, depending on the layer, so only the mean of many is a prediction. A state's shares are as our DFT code divides it among the atoms, and another division would give other shares.", "caution": "Some of these results are doubtful; see the notes after them.", "zero_of_the_shifts": "The blank only adds HfO₂ to HfO₂, which should shift nothing, yet its vacuum step lies 0.21 ± 0.05 V from that of the stack with no layer, for an unknown cause. So the zero of these shifts is unsure by about that much, and those from the blank were mostly more negative than the measured ones. This layer's mean shift is negative from the blank and positive from the stack with no layer, so the calculation doesn't show which way it moves a threshold.", "threshold_shift_of_all_cells_V": {"mean": -0.112, "standard_error": 0.088, "cells": 124, "mean_from_the_stack_with_no_layer": 0.103}, "r2SCAN": {"vacuum_step_hafnia_less_silica_eV": -0.775, "slab_gap_eV": 4.084, "highest_filled_state_shares": {"O": 0.94, "Si": 0.01, "Hf": 0.02, "Dy": 0.03, "Al": 0.01}, "lowest_empty_state_shares": {"O": 0.64, "Si": 0.3, "Hf": 0.03, "Dy": 0.03, "Al": 0.0}, "threshold_shift_V": -1.077, "largest_force_left_eV_per_angstrom": 0.459, "dopants": {"Al": {"effective_coordination_number": 3.98, "oxygen_bond_angstrom": 1.766, "share_of_its_oxygens_on_Si": 0.12, "share_of_its_oxygens_on_Hf": 0.75}, "Dy": {"effective_coordination_number": 4.59, "oxygen_bond_angstrom": 2.204, "share_of_its_oxygens_on_Si": 0.38, "share_of_its_oxygens_on_Hf": 0.62}}, "Si_O_Si_bridges": 44, "oxygens_on_one_Si": 7, "O_O_bonds": 0}, "structure_from_the_learned_potentials": {"cell_angstrom": [10.5, 10.5, 28.0], "elements": "O O O O Si O Si O O O O O Si O O Si Si Si O Si Si O O O Si O Si O O Si O O O Si O O O O O Si Si O O Si O O O O O Si Si O O O O O O Si Si O Si O O O Si Si O O Si O O Si O O Hf Hf O O O O O O O O O Hf Hf O Hf O Hf Hf Hf Hf O O Hf O Hf O O O O O O O O Hf Hf O Hf Hf Hf O O O Hf O O O O O O Hf O Hf O O O O O O Hf Hf O O O Hf O O O O Hf Hf Dy O Al O Dy O Al O O O", "tags": "1011000011011110101110010000111011011111000100010111010000001110010100101121121211222112121112222122121112122222112222212112111112122121111222121111111111", "positions_angstrom": [[4.331, 7.997, 10.464], [8.443, 6.073, 7.921], [7.427, 3.411, 13.997], [10.22, 0.123, 17.057], [9.724, 2.888, 8.403], [2.887, 0.908, 8.107], [4.263, 3.494, 7.075], [10.034, 6.24, 5.911], [1.077, 9.184, 10.012], [0.759, 0.223, 12.058], [4.219, 4.968, 6.408], [10.305, 6.572, 10.188], [3.599, 1.755, 9.338], [5.174, 5.505, 10.04], [0.96, 7.831, 12.2], [7.697, 0.242, 5.932], [2.18, 1.06, 12.064], [8.454, 5.959, 6.288], [6.971, 3.551, 10.729], [1.026, 6.383, 11.261], [5.509, 6.419, 13.588], [3.634, 6.554, 8.27], [2.22, 6.694, 6.106], [2.598, 1.723, 10.661], [1.938, 1.7, 7.021], [7.77, 4.581, 5.698], [6.352, 8.117, 6.192], [4.83, 7.526, 6.048], [7.884, 5.848, 10.362], [6.04, 0.298, 10.829], [9.227, 2.745, 12.151], [3.028, 2.708, 6.319], [8.931, 8.85, 9.155], [9.164, 5.721, 9.358], [8.655, 2.882, 7.215], [9.012, 2.074, 9.634], [7.373, 6.867, 16.728], [2.423, 3.506, 16.703], [2.469, 1.745, 13.412], [8.171, 2.436, 11.015], [7.491, 9.409, 8.575], [9.236, 10.458, 5.489], [0.541, 7.594, 8.006], [1.283, 9.263, 11.585], [6.641, 9.567, 5.46], [3.904, 3.24, 8.667], [10.012, 4.357, 9.037], [6.638, 9.679, 9.871], [6.643, 8.289, 7.775], [3.92, 6.53, 9.842], [6.533, 5.101, 10.868], [2.878, 9.664, 11.959], [7.672, 0.173, 7.566], [6.738, 7.286, 14.166], [0.144, 10.117, 7.774], [0.609, 8.67, 5.605], [5.844, 3.1, 6.904], [0.024, 8.908, 8.854], [0.727, 7.261, 6.406], [7.322, 1.73, 5.38], [7.951, 7.172, 15.208], [0.843, 5.347, 12.407], [2.488, 6.229, 10.553], [1.306, 0.767, 5.849], [0.179, 10.134, 6.143], [4.314, 8.717, 11.907], [0.671, 2.4, 7.822], [8.919, 5.859, 15.088], [3.73, 6.478, 6.672], [7.495, 7.1, 5.646], [4.953, 1.117, 9.936], [7.357, 3.101, 6.287], [5.014, 5.433, 18.968], [2.358, 1.922, 18.811], [7.436, 7.119, 22.192], [1.184, 3.583, 18.5], [10.288, 5.357, 18.956], [8.584, 1.87, 22.62], [4.95, 3.87, 17.08], [8.91, 3.621, 20.807], [7.563, 5.36, 18.735], [10.358, 8.884, 18.955], [3.333, 5.366, 22.617], [0.936, 3.617, 20.614], [0.897, 8.869, 22.572], [1.215, 0.222, 18.414], [8.948, 1.821, 17.142], [8.585, 8.868, 22.62], [6.366, 3.653, 18.546], [6.184, 3.622, 20.607], [3.545, 5.458, 17.03], [3.829, 1.858, 17.126], [1.03, 7.125, 18.462], [7.436, 3.619, 22.193], [3.339, 8.873, 22.616], [6.143, 8.871, 22.561], [4.775, 8.872, 21.086], [2.196, 0.75, 16.61], [10.027, 8.87, 21.098], [3.338, 1.87, 22.616], [10.035, 7.104, 17.146], [3.655, 3.619, 20.799], [7.239, 1.158, 11.416], [4.421, 7.566, 13.048], [2.294, 8.813, 18.124], [3.66, 7.12, 20.807], [4.834, 2.043, 15.358], [4.775, 1.871, 21.086], [7.439, 0.118, 22.193], [0.894, 1.871, 22.574], [10.027, 1.87, 21.099], [2.189, 3.618, 22.196], [6.378, 0.134, 18.467], [7.689, 0.167, 16.917], [8.908, 7.123, 20.801], [6.138, 5.37, 22.564], [2.189, 7.119, 22.197], [6.186, 7.118, 20.605], [0.938, 7.122, 20.613], [6.111, 5.558, 12.361], [3.658, 0.122, 20.8], [2.039, 6.317, 16.084], [0.14, 3.865, 14.349], [2.193, 0.119, 22.198], [4.731, 10.414, 17.192], [6.24, 7.072, 18.489], [7.497, 8.792, 18.594], [10.301, 1.855, 18.887], [5.05, 1.897, 18.867], [0.891, 5.374, 22.565], [7.529, 1.938, 18.678], [8.581, 5.372, 22.616], [4.772, 5.369, 21.088], [5.984, 3.591, 15.216], [6.143, 1.872, 22.56], [5.041, 8.812, 19.049], [2.304, 5.433, 18.6], [8.953, 5.303, 17.285], [7.535, 3.641, 16.726], [8.911, 0.119, 20.807], [0.937, 0.118, 20.617], [6.186, 0.119, 20.607], [8.996, 9.029, 17.231], [10.023, 5.373, 21.092], [0.568, 5.895, 14.459], [5.345, 9.942, 12.032], [9.117, 3.031, 13.879], [4.953, 5.359, 14.704], [1.2, 2.186, 15.168], [10.176, 3.634, 17.085], [3.976, 8.872, 17.634], [9.463, 1.794, 15.145], [4.587, 7.279, 17.106], [8.797, 8.526, 15.268]]}, "structure_after_r2SCAN": {"cell_angstrom": [10.5, 10.5, 28.0], "elements": "O O O O Si O Si O O O O O Si O O Si Si Si O Si Si O O O Si O Si O O Si O O O Si O O O O O Si Si O O Si O O O O O Si Si O O O O O O Si Si O Si O O O Si Si O O Si O O Si O O Hf Hf O O O O O O O O O Hf Hf O Hf O Hf Hf Hf Hf O O Hf O Hf O O O O O O O O Hf Hf O Hf Hf Hf O O O Hf O O O O O O Hf O Hf O O O O O O Hf Hf O O O Hf O O O O Hf Hf Dy O Al O Dy O Al O O O", "tags": "1011000011011110101110010000111011011111000100010111010000001110010100101121121211222112121112222122121112122222112222212112111112122121111222121111111111", "positions_angstrom": [[4.406, 7.967, 10.472], [8.443, 6.073, 7.921], [7.512, 3.678, 14.024], [10.333, 0.454, 17.143], [9.724, 2.888, 8.403], [2.887, 0.908, 8.107], [4.263, 3.494, 7.075], [10.034, 6.24, 5.911], [1.071, 9.168, 10.024], [0.736, 0.148, 12.079], [4.219, 4.968, 6.408], [10.304, 6.621, 10.114], [3.552, 1.771, 9.349], [5.195, 5.475, 10.033], [0.952, 7.751, 12.178], [7.697, 0.242, 5.932], [1.924, 1.268, 12.043], [8.454, 5.959, 6.288], [7.03, 3.589, 10.774], [1.028, 6.346, 11.153], [5.634, 6.535, 13.593], [3.634, 6.554, 8.27], [2.22, 6.694, 6.106], [2.462, 1.758, 10.617], [1.938, 1.7, 7.021], [7.77, 4.581, 5.698], [6.352, 8.117, 6.192], [4.83, 7.526, 6.048], [7.899, 5.886, 10.356], [6.016, 0.321, 10.835], [9.243, 2.663, 12.205], [3.028, 2.708, 6.319], [8.926, 8.859, 9.154], [9.166, 5.727, 9.348], [8.655, 2.882, 7.215], [9.024, 2.088, 9.65], [7.354, 6.989, 16.752], [2.502, 3.735, 16.719], [2.241, 1.957, 13.373], [8.189, 2.435, 11.042], [7.491, 9.409, 8.575], [9.236, 10.458, 5.489], [0.541, 7.594, 8.006], [1.343, 9.205, 11.598], [6.641, 9.567, 5.46], [3.904, 3.24, 8.667], [10.012, 4.357, 9.037], [6.604, 9.739, 9.831], [6.643, 8.289, 7.775], [3.962, 6.526, 9.835], [6.561, 5.132, 10.881], [2.896, 9.531, 11.974], [7.672, 0.173, 7.566], [6.887, 7.398, 14.123], [0.144, 10.117, 7.774], [0.609, 8.67, 5.605], [5.844, 3.1, 6.904], [0.024, 8.908, 8.854], [0.727, 7.261, 6.406], [7.322, 1.73, 5.38], [7.999, 7.4, 15.292], [0.78, 5.202, 12.168], [2.515, 6.244, 10.514], [1.306, 0.767, 5.849], [0.179, 10.134, 6.143], [4.338, 8.713, 11.908], [0.671, 2.4, 7.822], [9.079, 6.175, 15.184], [3.73, 6.478, 6.672], [7.495, 7.1, 5.646], [4.875, 1.147, 10.01], [7.357, 3.101, 6.287], [5.17, 5.705, 19.133], [2.461, 2.264, 18.889], [7.566, 7.437, 22.303], [1.307, 3.938, 18.556], [10.421, 5.661, 19.07], [8.714, 2.188, 22.731], [5.036, 4.198, 17.144], [9.04, 3.939, 20.918], [7.703, 5.654, 18.813], [10.433, 9.249, 19.075], [3.463, 5.684, 22.728], [1.066, 3.935, 20.725], [1.027, 9.187, 22.684], [1.316, 0.553, 18.512], [9.02, 2.146, 17.3], [8.715, 9.186, 22.731], [6.441, 3.98, 18.648], [6.314, 3.94, 20.718], [3.586, 5.727, 16.669], [3.926, 2.148, 17.211], [1.077, 7.486, 18.652], [7.566, 3.938, 22.304], [3.469, 9.191, 22.727], [6.273, 9.189, 22.672], [4.905, 9.19, 21.198], [2.307, 1.014, 16.718], [10.157, 9.188, 21.209], [3.468, 2.188, 22.727], [10.131, 7.438, 17.274], [3.785, 3.938, 20.91], [7.217, 1.182, 11.406], [4.503, 7.613, 13.082], [2.369, 9.109, 18.222], [3.79, 7.438, 20.918], [4.957, 2.294, 15.444], [4.905, 2.19, 21.197], [7.569, 0.436, 22.304], [1.024, 2.189, 22.686], [10.157, 2.189, 21.21], [2.319, 3.936, 22.308], [6.458, 0.425, 18.577], [7.78, 0.498, 17.057], [9.038, 7.441, 20.913], [6.268, 5.689, 22.675], [2.319, 7.438, 22.308], [6.316, 7.436, 20.716], [1.068, 7.441, 20.724], [6.152, 5.639, 12.356], [3.788, 0.44, 20.911], [2.316, 6.278, 15.362], [0.129, 4.004, 14.315], [2.323, 0.437, 22.309], [4.81, 10.695, 17.322], [6.294, 7.314, 18.567], [7.57, 9.036, 18.609], [10.417, 2.194, 18.984], [5.147, 2.207, 18.951], [1.021, 5.692, 22.676], [7.621, 2.246, 18.821], [8.711, 5.69, 22.727], [4.902, 5.687, 21.2], [6.132, 3.814, 15.327], [6.273, 2.191, 22.671], [5.125, 9.074, 19.14], [2.33, 5.88, 18.265], [9.076, 5.614, 17.352], [7.646, 3.894, 16.83], [9.041, 0.438, 20.918], [1.067, 0.437, 20.728], [6.316, 0.437, 20.718], [9.084, 9.365, 17.317], [10.153, 5.691, 21.203], [0.581, 6.02, 14.155], [5.364, 9.941, 12.029], [9.14, 3.124, 13.902], [5.083, 5.543, 14.772], [1.198, 2.417, 15.301], [10.305, 3.943, 17.147], [4.055, 9.138, 17.729], [9.469, 2.023, 15.273], [4.586, 7.537, 17.153], [8.708, 8.827, 15.417]]}, "notes_on_the_results": {"known_limit": "Where our DFT code holds a lanthanide's 4f shell in the core, it uses pslibrary's PAW files with an added f projector. That projector was set by agreement with VASP, so a repeat in VASP isn't wholly independent. "}, "run_times": ["melt and quench of 2 cells with the learned potential PET-MAD, 64 runs (154 atoms): 1,965 to 4,939 s each on 4 vCPUs (AMD EPYC, Intel Xeon).", "r²SCAN relaxation in our DFT code, 126 runs (154 atoms): 100 to 594 s each on 16 vCPUs (AMD EPYC, Intel Xeon).", "HSE06 single point in our DFT code, 4 runs (154 atoms): 413 to 609 s each on 16 vCPUs (AMD EPYC)."]}